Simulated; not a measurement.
{"molecule": "Sc(OAc)3", "what": "How tris(acetato)scandium ionises, takes up an electron and breaks into ions, in the gas", "formula": "C6H9O6Sc", "ligands": {"OAc": "acetato"}, "about": "Each species is calculated as one molecule in vacuum, in its lowest form found. Molecules are chosen to fill series, and some have never been made.", "series": ["The ions of M(OAc)3, in the gas", "The ions of ScX3, in the gas", "Ions by the loss of OAc from M(OAc)3, in the gas", "Ions by the loss of X from ScX3, in the gas"], "method": {"program": "PySCF 2.15.1, with density fitting. Our own code converges most of its orbitals, by direct minimisation, moves the atoms, and does some of its sums in a faster order.", "structures": "Relaxed in ωB97X-D3(BJ) and def2-TZVP (def2-SVP on C and H past 12 atoms), with core potentials beyond Kr, and with diffuse s and p functions for an anion. Differences of its forces gave the harmonic vibrations. Hirshfeld's charges and spins rest on spherical, spin-restricted Hartree–Fock atoms in their ground configurations, with fractional fillings.", "search": "A neutral's shapes, conformers and spins were searched with the learned potential OrbMol-v2, and then with DFT. Each ion was relaxed in its likely spins, first in def2-SVP, from the neutral's structure, from forms that the potential proposed and, with up to 8 atoms, from stretched and bent ones. It's the lowest form that any start reached, even if its bonds changed. Other isomers weren't searched for, and may lie lower. For Sc(OAc)3⁺, a low form with other bonds that the search had passed over was then tried in ωB97M-V. Whatever its spin, such a further form is given only if, with the shared terms, it's over 0.05 eV below the first in ωB97M-V, and below it in another functional too.", "energies": "Differences of single points on those structures, with all electrons and scalar relativity (X2C), in x2c-TZVPPall with diffuse s, p and d functions (on H, x2c-TZVPall with a diffuse s). Each electronic state is the lowest found in ωB97X-D3(BJ), and the other methods start from it. Open shells are unrestricted, and so is a singlet where that was found to lower it. The main method is ωB97M-V, whose VV10 term is added after convergence, and B2GP-PLYP is a double hybrid. Each species has the spin that is lowest in ωB97M-V, unless all three other functionals put another lower. PBE0, and r²SCAN more so, tend to spread a hole or an extra electron too widely, which makes such ions too stable. An anion counts only if it holds its electron, in ωB97M-V and at its own structure, since the energy of one that doesn't depends on the basis.", "shared_terms": "Every method's value includes the same spin–orbit shift, from two-component X2C with Boettger's screening, in a split-valence basis, with 30% exact and 70% non-collinear Slater exchange, whose spin part is scaled where a transition metal's spin would otherwise change. In tests that scaling itself lowered a state by up to 0.14 eV (2% of an ionisation energy), and which states had it isn't recorded. The shift can also miss much of a degenerate level's lowering, which matters most in small radicals of heavy metals. Adiabatic values and thresholds are for 0 K, with the same unscaled zero-point energies. Vertical ones have none. An affinity is positive where the anion lies below the neutral.", "neutrals_whose_search_was_refined_in_PBE0-D3(BJ)_in_dft": ["Sc(OAc)3", "Sc(OAc)2", "OAc"]}, "checks_against_measurements": ["On 24 measured vertical ionisation energies of transition metals' compounds (d⁰ and d¹⁰ halides and oxides, metallocenes and two carbonyls), ωB97M-V is off by a mean of 0.22 eV (2.3%), which passes the limit of 5% that was set beforehand, as do its trends. It had no case like this one, so this counts as unchecked.", "On 23 measured adiabatic ionisation energies of transition metals' compounds (small oxides, carbonyls, Cp compounds and three monofluorides), ωB97M-V is off by a mean of 0.22 eV (2.9%), which passes the limit of 5% that was set beforehand, as do its trends. It had no case like this one, so this counts as unchecked.", "On 36 measured adiabatic electron affinities of transition metals' compounds (mostly oxides and carbonyls, with only two halides), ωB97M-V is off by a mean of 0.20 eV (9.8%), which passes the limit of 12% that was set beforehand, as do its trends. It had no case like this one, so this counts as unchecked.", "On 14 measured vertical detachment energies (two thirds of them of metal halides' closed-shell anions), ωB97M-V is off by a mean of 0.13 eV (2.7%), but that is too few to judge. It gave no value for 1 more. Its mean signed error is -2.0%, and its largest is 0.22 eV. Its differences between related molecules are 17% off, and 5 of the 5 that are clearly not zero have the right sign. The other methods' mean errors are PBE0-D3(BJ) 11.1% on 14, r²SCAN-D4 15.0% on 14, B2GP-PLYP-D3(BJ) 5.4% on 14, CCSD(T) 1.2% on 14.", "On 16 measured thresholds of dissociative ionisation (of halomethanes, three hydrides and three carbonyls), ωB97M-V is off by a mean of 0.25 eV (2.1%), which passes the limit of 3% that was set beforehand, as do its trends. It had no case like this one, so this counts as unchecked.", "Vertical affinities and the other thresholds have no check of their own."], "check_of_the_search": "120 of these molecules, of up to 25 atoms, were drawn at random and calculated again from other starts, with twice the search. Of 63 main-group ones, 59 kept their ionisation energies and adiabatic affinity within 0.05 eV (about 0.5% of an ionisation energy), and in 1 a value changed by over 0.2 eV or only one search found the ion. Of 57 with a transition metal, 54 kept their ionisation energies and adiabatic affinity within 0.05 eV (about 0.5% of an ionisation energy), and in none a value changed by over 0.2 eV or only one search found the ion.", "check_in_a_second_code": "Psi4 1.11 repeated ωB97M-V's single points for 56 small molecules drawn at random, from its own first guess and with no search for the electronic state. Of 99 adiabatic ionisation energies and affinities, 88 agree within 0.02 eV (about 0.2% of an ionisation energy, or 1% of an affinity), and 9 differ by over 0.1 eV. In 8 of those Psi4's total energies are the higher, as they would be if it stopped in a higher state. The median difference is 0.3 meV. ", "doubts": ["Some of these results are doubtful; see the notes after them."], "ionisation": {"vertical_ionisation_energy": {"eV": {"ωB97M-V": 10.84, "PBE0-D3(BJ)": 10.16, "r²SCAN-D4": 9.56, "B2GP-PLYP-D3(BJ)": 11.18}, "agreement": "They agree on its sign, and span 1.62 eV (15% of ωB97M-V's).", "of_which_eV": {"spin–orbit": 0.0}}, "adiabatic_ionisation_energy": {"the_ion_is": "rearranged", "eV": {"ωB97M-V": 9.67, "PBE0-D3(BJ)": 9.46, "r²SCAN-D4": 9.41, "B2GP-PLYP-D3(BJ)": 9.76}, "agreement": "They agree on its sign, and span 0.35 eV (4% of ωB97M-V's).", "of_which_eV": {"zero-point": -0.06, "spin–orbit": 0.0}}, "the_ion's_relaxation_from_the_neutral's_structure_in_ωB97M-V_eV": -1.12, "the_orbital_that_is_emptied_in_ωB97M-V": {"percent_on": {"O 2p": 96}, "rms_radius_Å": 2.4, "without_that_electron_it_is_a": "doublet"}, "notes": ["Sc(OAc)3⁺ has 1 stretched or broken Sc–O bond (3.56 Å).", "A spectrum is unlikely to show the adiabatic value, since that form is so unlike the neutral, and a barrier may lie between them.", "In the search's def2-SVP, the lowest form with the neutral's bonds is a doublet 0.2 eV higher, which may not be a minimum."]}, "attachment": {"adiabatic_electron_affinity": {"eV": {"ωB97M-V": -0.29, "PBE0-D3(BJ)": -0.18, "r²SCAN-D4": -0.04, "B2GP-PLYP-D3(BJ)": -0.26}, "agreement": "They leave its sign open, as one is within 0.05 eV of zero, and span 0.25 eV (86% of ωB97M-V's).", "of_which_eV": {"zero-point": 0.07, "spin–orbit": 0.0}}, "anion's_vertical_detachment_energy": {"eV": {"ωB97M-V": 1.41, "PBE0-D3(BJ)": 1.55, "r²SCAN-D4": 1.58, "B2GP-PLYP-D3(BJ)": 1.43}, "agreement": "They agree on its sign, and span 0.17 eV (12% of ωB97M-V's).", "of_which_eV": {"spin–orbit": 0.0}}, "the_extra_electron's_orbital_in_the_relaxed_anion_in_ωB97M-V": {"percent_on": {"C 2p": 47, "O 2p": 25, "C 2s": 7, "H 1s": 6, "Sc 3d": 5, "beyond the free atoms' filled and partly filled shells": 7}, "rms_radius_Å": 1.7, "without_that_electron_it_is_a": "singlet"}, "notes": ["At the neutral's structure, Sc(OAc)3⁻ isn't bound in these calculations, so no vertical affinity is given.", "In ωB97M-V the anion lies above the neutral and a free electron, so it's at best metastable."]}, "breaking": {"a_threshold_is": "The least energy that an electron has to bring, for two parts at rest in their lowest forms. An ion can appear later than that, since no barrier or rate of breaking is calculated, and attachment happens only at the molecule's resonances, which aren't calculated either. A negative threshold means that the step gives out energy. To break a bond into neutrals or an ion pair, an electron usually has to excite the molecule first, which can take several eV more than the energy given. Only the breaks that are listed were calculated, and another, such as one within a ligand or the loss of H2 or HX, may need less.", "breaks": [{"parts": [{"species": "Sc(OAc)2", "name": "bis(acetato)scandium", "spins": {"Sc(OAc)2": "doublet", "Sc(OAc)2⁺": "singlet", "Sc(OAc)2⁻": "singlet"}, "in_ωB97M-V_eV": {"adiabatic ionisation energy": 5.61, "adiabatic electron affinity": 0.02}}, {"species": "OAc", "name": "the neutral radical of the acetato ligand", "spins": {"OAc": "doublet", "OAc⁺": "singlet", "OAc⁻": "singlet"}, "in_ωB97M-V_eV": {"adiabatic ionisation energy, to OAc⁺ (rearranged)": 7.61, "adiabatic electron affinity": 3.23}, "notes": ["OAc⁺ has 1 stretched or broken C–C bond (2.47 Å) and 1 new C–O contact at a bonding distance (1.56 Å).", "In the search's def2-SVP, the lowest form with the neutral's bonds is a triplet 3.3 eV higher, which may not be a minimum."]}], "thresholds": [{"bond dissociation energy at 0 K": "Sc(OAc)3 → Sc(OAc)2 + OAc", "eV": {"ωB97M-V": 5.79, "PBE0-D3(BJ)": 5.52, "r²SCAN-D4": 5.46, "B2GP-PLYP-D3(BJ)": 5.89}, "agreement": "They agree on its sign, and span 0.43 eV (7% of ωB97M-V's).", "of_which_eV": {"zero-point": -0.14, "spin–orbit": 0.0}}, {"dissociative ionisation": "e⁻ + Sc(OAc)3 → Sc(OAc)2⁺ + OAc + 2 e⁻", "eV": {"ωB97M-V": 11.4, "PBE0-D3(BJ)": 11.06, "r²SCAN-D4": 10.96, "B2GP-PLYP-D3(BJ)": 11.44}, "agreement": "They agree on its sign, and span 0.48 eV (4% of ωB97M-V's).", "of_which_eV": {"zero-point": -0.11, "spin–orbit": 0.0}, "dissociation_energy_of_Sc(OAc)3⁺_into_these_in_ωB97M-V_eV": 1.73}, {"dissociative ionisation": "e⁻ + Sc(OAc)3 → Sc(OAc)2 + OAc⁺ (rearranged) + 2 e⁻", "eV": {"ωB97M-V": 13.4, "PBE0-D3(BJ)": 13.39, "r²SCAN-D4": 13.48, "B2GP-PLYP-D3(BJ)": 13.51}, "agreement": "They agree on its sign, and span 0.12 eV (1% of ωB97M-V's).", "of_which_eV": {"zero-point": -0.05, "spin–orbit": 0.0}, "dissociation_energy_of_Sc(OAc)3⁺_into_these_in_ωB97M-V_eV": 3.73}, {"dissociative attachment": "e⁻ + Sc(OAc)3 → Sc(OAc)2⁻ + OAc", "eV": {"ωB97M-V": 5.77, "PBE0-D3(BJ)": 5.52, "r²SCAN-D4": 5.43, "B2GP-PLYP-D3(BJ)": 5.75}, "agreement": "They agree on its sign, and span 0.34 eV (6% of ωB97M-V's).", "of_which_eV": {"zero-point": -0.17, "spin–orbit": 0.0}, "dissociation_energy_of_Sc(OAc)3⁻_into_these_in_ωB97M-V_eV": 5.48}, {"dissociative attachment": "e⁻ + Sc(OAc)3 → Sc(OAc)2 + OAc⁻", "eV": {"ωB97M-V": 2.56, "PBE0-D3(BJ)": 2.5, "r²SCAN-D4": 2.6, "B2GP-PLYP-D3(BJ)": 2.73}, "agreement": "They agree on its sign, and span 0.23 eV (9% of ωB97M-V's).", "of_which_eV": {"zero-point": -0.11, "spin–orbit": 0.0}, "dissociation_energy_of_Sc(OAc)3⁻_into_these_in_ωB97M-V_eV": 2.27}, {"ion pair": "e⁻ + Sc(OAc)3 → Sc(OAc)2⁺ + OAc⁻ + e⁻", "eV": {"ωB97M-V": 8.17, "PBE0-D3(BJ)": 8.05, "r²SCAN-D4": 8.09, "B2GP-PLYP-D3(BJ)": 8.27}, "agreement": "They agree on its sign, and span 0.22 eV (3% of ωB97M-V's).", "of_which_eV": {"zero-point": -0.08, "spin–orbit": 0.0}}]}], "notes": ["In ωB97M-V the lowest dissociative ionisation here is e⁻ + Sc(OAc)3 → Sc(OAc)2⁺ + OAc + 2 e⁻, at 11.40 eV. It's the lowest in the other methods too.", "In ωB97M-V the lowest dissociative attachment here is e⁻ + Sc(OAc)3 → Sc(OAc)2 + OAc⁻, at 2.56 eV. It's the lowest in the other methods too."]}, "structures": [{"species": "Sc(OAc)3", "spin": "singlet", "in_ωB97X-D3(BJ)": {"parts": [{"part": "Sc", "count": 1, "Hirshfeld_charge_e": 0.65}, {"part": "OAc", "count": 3, "distances_Å": {"Sc–O": [2.126, 2.128]}, "Hirshfeld_charge_e": -0.22}], "angles_degrees": {"O–Sc–O": [62, 100, 103, 104, 152, 153]}, "zero_point_energy_eV": 4.22, "atoms_Å": "Sc 0.000 0.000 0.000; O -1.698 0.885 0.930; C -1.300 2.034 0.547; C -2.105 3.265 0.844; O -0.217 2.112 -0.122; H -2.767 3.450 -0.016; H -2.725 3.112 1.736; H -1.443 4.133 0.960; O 1.271 -0.337 -1.670; C 0.260 -0.684 -2.365; C 0.420 -1.053 -3.810; O -0.889 -0.681 -1.812; H 0.451 -0.120 -4.395; H -0.430 -1.658 -4.152; H 1.371 -1.579 -3.962; O 1.418 -0.140 1.578; C 1.041 -1.337 1.803; C 1.705 -2.158 2.869; O 0.111 -1.828 1.083; H 2.017 -1.516 3.703; H 2.608 -2.612 2.431; H 1.038 -2.961 3.209"}}, {"species": "Sc(OAc)3⁺", "spin": "doublet", "⟨S²⟩_in_ωB97M-V": 0.75, "starts_relaxed": {"by the learned potential": 28, "by DFT": 3}, "in_ωB97X-D3(BJ)": {"parts": [{"part": "Sc", "count": 1, "Hirshfeld_charge_e": 0.8, "Hirshfeld_spin": 0.0}, {"part": "OAc", "count": 1, "distances_Å": {"Sc–O": [2.032, 2.113]}, "Hirshfeld_charge_e": -0.11, "Hirshfeld_spin": 0.01}, {"part": "OAc", "count": 1, "distances_Å": {"Sc–O": [2.029, 2.088]}, "Hirshfeld_charge_e": -0.09, "Hirshfeld_spin": 0.0}, {"part": "OAc", "count": 1, "distances_Å": {"Sc–O": [2.103, 3.557]}, "Hirshfeld_charge_e": 0.39, "Hirshfeld_spin": 0.98}], "angles_degrees": {"O–Sc–O": [35, 56, 64, 92, 98, 104, 106, 108, 119, 120, 121, 128, 140, 164]}, "zero_point_energy_eV": 4.163, "atoms_Å": "Sc 0.000 0.000 0.000; O -1.587 0.218 1.379; C -1.628 1.457 1.074; C -2.654 2.382 1.630; O -0.749 1.875 0.225; H -3.458 2.474 0.880; H -3.079 1.978 2.556; H -2.222 3.381 1.780; O 1.152 -0.046 -1.741; C 0.286 -0.832 -2.254; C 0.383 -1.317 -3.658; O -0.710 -1.166 -1.501; H 1.423 -1.279 -4.007; H -0.223 -0.640 -4.283; H -0.041 -2.326 -3.743; O 1.246 -0.837 1.473; C 1.254 -1.121 2.686; C 2.376 -1.826 3.385; O 0.268 -0.819 3.451; H 3.287 -1.225 3.233; H 2.501 -2.805 2.897; H 2.180 -1.959 4.457"}}, {"species": "Sc(OAc)3⁻", "spin": "doublet", "⟨S²⟩_in_ωB97M-V": 0.75, "starts_relaxed": {"by the learned potential": 28, "by DFT": 3}, "in_ωB97X-D3(BJ)": {"parts": [{"part": "Sc", "count": 1, "Hirshfeld_charge_e": 0.58, "Hirshfeld_spin": 0.08}, {"part": "OAc", "count": 2, "distances_Å": {"Sc–O": [2.196, 2.287]}, "Hirshfeld_charge_e": -0.38, "Hirshfeld_spin": 0.01}, {"part": "OAc", "count": 1, "distances_Å": {"Sc–O": [1.978, 1.979]}, "Hirshfeld_charge_e": -0.82, "Hirshfeld_spin": 0.91}], "angles_degrees": {"O–Sc–O": [59, 70, 90, 92, 103, 104, 106, 107, 108, 140, 160, 161]}, "zero_point_energy_eV": 4.145, "atoms_Å": "Sc 0.000 0.000 0.000; O -1.714 0.922 1.201; C -1.386 2.045 0.726; C -2.121 3.298 1.156; O -0.423 2.153 -0.096; H -3.092 3.045 1.604; H -1.505 3.819 1.905; H -2.251 3.972 0.298; O 1.257 -0.322 -1.494; C 0.222 -0.831 -2.241; C 0.111 -0.313 -3.652; O -0.944 -0.853 -1.516; H -0.149 0.769 -3.649; H -0.679 -0.852 -4.200; H 1.069 -0.431 -4.183; O 1.408 0.287 1.781; C 1.099 -0.878 2.156; C 1.724 -1.469 3.403; O 0.280 -1.586 1.490; H 2.203 -0.688 4.008; H 2.483 -2.205 3.095; H 0.960 -2.001 3.989"}}], "notes_on_the_results": {"doubts": ["In B2GP-PLYP-D3(BJ), Sc(OAc)3⁺ at the neutral's structure slid away from the electronic state that it started in."]}, "run_times": ["ωB97X-D3(BJ) relaxations of a neutral species, with its vibrations, and its single points in four functionals and with spin–orbit coupling, and its ions at that structure, its Hartree–Fock orbitals and its dipole in small fields, in PySCF (22 atoms): 1,601 s on 16 vCPUs (AMD EPYC).", "search over the ions' shapes, conformers and spins, with the learned potential OrbMol-v2, 3 runs (7 to 22 atoms): 53 to 143 s each on 4 vCPUs (AMD EPYC).", "ωB97X-D3(BJ) relaxations of a cation, with its vibrations, and its single points in four functionals and with spin–orbit coupling, in PySCF (22 atoms): 2,693 s on 16 vCPUs (AMD EPYC).", "ωB97X-D3(BJ) relaxations of an anion, with its vibrations, and its single points in four functionals and with spin–orbit coupling, in PySCF (22 atoms): 3,546 s on 16 vCPUs (AMD EPYC).", "ωB97X-D3(BJ) relaxations of a cation, with its vibrations, and its single points in four functionals and with spin–orbit coupling, in PySCF, 2 runs (15 to 22 atoms): 805 to 2,262 s each on 8 vCPUs (AMD EPYC).", "ωB97X-D3(BJ) relaxations of a neutral species, with its vibrations, and its single points in four functionals and with spin–orbit coupling, and its ions at that structure, its Hartree–Fock orbitals and its dipole in small fields, in PySCF (15 atoms): 1,465 s on 8 vCPUs (AMD EPYC).", "ωB97X-D3(BJ) relaxations of an anion, with its vibrations, and its single points in four functionals and with spin–orbit coupling, in PySCF (15 atoms): 2,373 s on 8 vCPUs (AMD EPYC).", "ωB97X-D3(BJ) relaxations of a neutral species, with its vibrations, and its single points in four functionals and with spin–orbit coupling, and its ions at that structure, its Hartree–Fock orbitals and its dipole in small fields, in PySCF (7 atoms): 346 s on 4 vCPUs (AMD EPYC).", "ωB97X-D3(BJ) relaxations of a cation, with its vibrations, and its single points in four functionals and with spin–orbit coupling, in PySCF (7 atoms): 206 s on 4 vCPUs (AMD EPYC).", "ωB97X-D3(BJ) relaxations of an anion, with its vibrations, and its single points in four functionals and with spin–orbit coupling, in PySCF (7 atoms): 265 s on 4 vCPUs (AMD EPYC)."]}